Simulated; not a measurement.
{"formula": "Ag4TeO5", "space_group": "I4/m", "property": "Seebeck coefficient against doping and temperature", "of": {"carriers": "holes"}, "method": {"name": "Boltzmann equation at a constant relaxation time, on HSE06's bands with spin–orbit coupling", "program": "The DFT code and BoltzTraP2 26.3.1", "known_error": "In our tests on five undoped semimetals at 300 K, it had the wrong sign in two, and missed the measured coefficients by 8 to 79 μV/K, while it gave another, Fe₂VAl, a false gap of about 1 eV. In later tests with the DFT code on ScAs and WSi₂, whose bands overlap by over 1 eV, it had the right signs, and missed their small coefficients by up to 7 μV/K. In our tests on 16 doped crystals with gaps under 1 eV in r²SCAN, it missed 66 measured coefficients by 20 μV/K in the median, and nine in ten by under 70. Our tests had bands that were fitted to HSE06's levels at fewer k-points."}, "notes": ["Each mass is that of one parabolic band with as many holes and the same conductivity or Seebeck coefficient. Those are of the holes alone, and count the undoped crystal's own among them.", "The values without an axis are for grains of all orientations side by side.", "While one sign of carrier conducts, the coefficient depends on how the relaxation time changes with energy, and not on its length. The second set of values has scattering in proportion to the density of states, which in doped crystals missed measurements by more, nearly always falling short, and sometimes had the wrong sign.", "Doping only moves the Fermi level in the static crystal's bands, which is crude at 10²¹ per cm³. Phonon drag and polarons are left out, and whether the crystal can be so doped or so heated isn't calculated.", "The remaining notes are on the crystal's structure and ground state.", "r²SCAN puts Cu's and Ag's filled d levels too high, so such a compound's gap is typically 0.8 to 1.5 eV too narrow, and can close."], "caution": "Some of these results are doubtful; see the notes after them.", "structure": {"cell": {"a": 8.395, "c": 3.901}, "sites": [["Ag", "8h", 0.142, 0.3822, 0], ["Te", "2a", 0, 0, 0], ["O", "2b", 0, 0, 0.5], ["O", "8h", 0.0848, 0.7866, 0]], "relaxed_in": "r²SCAN", "starting_structure": "a calculated one from the Alexandria database"}, "values": {"net_doping_per_cm3": [1e+18, 1e+19, 1e+20, 1e+21], "seebeck_coefficient_microvolt_per_K": {"300 K": [744, 547, 355, 183], "600 K": [798, 632, 435, 239], "900 K": [-339, 428, 466, 272]}, "seebeck_coefficient_with_scattering_by_density_of_states_microvolt_per_K": {"300 K": [599, 402, 211, 68], "600 K": [-20, 537, 355, 177], "900 K": [-486, -516, 305, 232]}, "seebeck_coefficient_by_axis_microvolt_per_K": {"a": {"300 K": [775, 577, 382, 198], "600 K": [811, 640, 442, 244], "900 K": [-311, 458, 464, 268]}, "c": {"300 K": [694, 496, 306, 148], "600 K": [764, 612, 415, 225], "900 K": [-388, 356, 472, 282]}}, "conductivity_over_relaxation_time_1e18_per_ohm_m_s": {"300 K": [0.0087, 0.087, 0.85, 7.4], "600 K": [0.006, 0.058, 0.58, 5.5], "900 K": [0.061, 0.058, 0.47, 4.5]}, "conductivity_over_relaxation_time_by_axis_1e18_per_ohm_m_s": {"a": {"300 K": [0.0082, 0.082, 0.82, 7.9], "600 K": [0.0064, 0.063, 0.63, 6.1], "900 K": [0.058, 0.062, 0.51, 4.9]}, "c": {"300 K": [0.0099, 0.098, 0.92, 6.5], "600 K": [0.005, 0.049, 0.48, 4.3], "900 K": [0.067, 0.05, 0.38, 3.6]}}, "undoped_seebeck_coefficient_microvolt_per_K": {"600 K": -579, "900 K": -404}, "undoped_seebeck_coefficient_with_scattering_by_density_of_states_microvolt_per_K": {"600 K": -702, "900 K": -458}, "undoped_seebeck_coefficient_by_axis_microvolt_per_K": {"a": {"600 K": -551, "900 K": -390}, "c": {"600 K": -624, "900 K": -429}}, "undoped_conductivity_over_relaxation_time_1e18_per_ohm_m_s": {"600 K": 0.0027, "900 K": 0.08}, "undoped_conductivity_over_relaxation_time_by_axis_1e18_per_ohm_m_s": {"a": {"600 K": 0.0025, "900 K": 0.075}, "c": {"600 K": 0.0031, "900 K": 0.09}}, "undoped_carriers_of_each_sign_per_cm3": {"600 K": 4.4e+16, "900 K": 1.4e+18}, "fermi_level_below_the_valence_band_top_eV": {"300 K": [-0.14, -0.08, -0.02, 0.05], "600 K": [-0.37, -0.25, -0.13, -0.01], "900 K": [-0.56, -0.43, -0.26, -0.07]}, "conductivity_mass_in_electron_masses": {"300 K": [3.2, 3.2, 3.3, 3.8], "600 K": [4.8, 4.8, 4.9, 5.1], "900 K": [6.0, 6.0, 6.1, 6.3]}, "seebeck_mass_in_electron_masses": {"300 K": [7.0, 7.0, 7.3, 8.3], "600 K": [6.8, 6.8, 6.8, 6.7], "900 K": [6.0, 6.0, 6.0, 5.8]}, "highest_power_factor_over_relaxation_time_1e10_W_per_m_K2_s": {"300 K": 25, "600 K": 31, "900 K": 33}, "doping_at_that_power_factor_per_cm3": {"300 K": 1e+21, "600 K": 1e+21, "900 K": 1e+21}, "seebeck_coefficient_at_that_power_factor_microvolt_per_K": {"300 K": 183, "600 K": 239, "900 K": 272}, "gap_of_these_bands_eV": 0.86}, "ground_state": {"method": "r²SCAN", "program": "dft", "energy_above_hull_meV_per_atom": 18, "magnetic_order": "none"}, "notes_on_the_results": {"notes": ["HSE06's levels were calculated at every k-point. A rough fit to them, from r²SCAN's bands, served only to choose the first of those k-points.", "The bands have a gap of 0.86 eV, against a gap of 0.11 eV in r²SCAN with spin–orbit coupling. HSE06 was made self-consistent on a thin k-mesh, which can widen a narrow gap by about 0.05 eV.", "Within 0.3 eV of their top, the valence bands have maxima at the zone-boundary point k = (1, 0, 0) (one valley), at the zone-boundary point k = (0.5, 0.5, 0.5) (2 valleys, 0.06 eV lower), at a point near k = (0.49, 0.5, 0.08) (4 valleys, 0.21 eV lower) and at the zone-boundary point k = (0.5, 0.5, 0) (2 valleys, 0.26 eV lower). Here k is in the reciprocal axes of the conventional cell. Valleys with a barrier of under 15 meV between them count as one. Where two bands cross, the interpolation can make the crossing look like a valley.", "The sums count the calculated bands' states within 1.2 eV of the band edges, with BoltzTraP2's limit on the Fermi function's argument (fd._FD_XMAX) set to 60. For the second set, our script finds the mean squared velocity at each energy in bins of 0.005 meV, on up to eight randomly shifted k-meshes.", "BoltzTraP2 interpolated the bands from 182 k-points that symmetry leaves distinct, and misses further points near the edges by about 2 meV. As a check, the sums were repeated with those further points in the interpolation, with other random shifts. That changes the given tables of Seebeck coefficients and conductivities by 1% or less, with a coefficient's size taken as at least 86 μV/K and at most 500.", "The undoped crystal's own electrons and holes change the coefficient by 10 μV/K or more up to 10¹⁸ per cm³ at 600 K and up to 10¹⁹ at 900 K, and the second set's often at heavier doping and lower temperature too. Those values, of which some even have their sign reversed, hang on the gap, and on giving electrons and holes the same relaxation time.", "The undoped values hang on the gap, and the coefficient above all on the assumption that electrons and holes have the same relaxation time. At 600 K they hold only for a perfect crystal, since a real one's defects can outnumber so few carriers. At 300 K so few carriers cross the gap that they aren't given.", "The highest power factor is sought among the dopings of 10¹⁷ to 10²¹ per cm³ that give the coefficient the carriers' own sign, and leave the Fermi level within 0.5 eV of the gap. At 300, 600 and 900 K it is still rising at one of those limits.", "The remaining notes are on the crystal's structure and ground state.", "Another structure of this formula, one from the Materials Project in space group C2/c, lies 8 meV per atom below the crystal."]}, "run_times": {"this_property": ["r²SCAN+SOC single point with band energies, 5 runs (10 atoms, 160 k-points): from 10 s (bands at 8 k-points) to 20 s (bands at 107 k-points) on 16 vCPUs (AMD EPYC), summing to 71 s.", "Gaussian-process model of a hybrid's correction to the bands, 3 runs: 1 to 2 s each on 4 vCPUs (AMD EPYC), summing to 5 s.", "HSE06+SOC single point with band energies, 2 runs (10 atoms, 24 k-points, light settings): 53 s (bands at 14 k-points) and 65 s (bands at 18 k-points) on 16 vCPUs (AMD EPYC).", "HSE06+SOC single point with band energies, 3 runs (10 atoms, 24 k-points, light settings): from 83 s (bands at 11 k-points) to 16 min (bands at 109 k-points) on 16 vCPUs (Intel Xeon), summing to 32 min.", "BoltzTraP2, band interpolation and Boltzmann transport, 2 runs (10 atoms, 8 bands): 12 s (182 irreducible k-points) and 14 s (222 irreducible k-points) on 4 vCPUs (AMD EPYC).", "BoltzTraP2, band interpolation and search for valleys (10 atoms, 8 bands, 182 irreducible k-points): 4 s on 4 vCPUs (AMD EPYC).", "Together these used 9.4 vCPU-hours."]}}